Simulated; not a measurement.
{"formula": "Mo3Sb7", "space_group": "Im-3m", "property": "sound speeds, the Debye temperature, and rough estimates of the thermal conductivity", "method": {"name": "Christoffel's equation for sound, starting from the crystal as relaxed in r²SCAN+D3", "program": "dft", "run_in": "r²SCAN+D3", "by_quantity": ["Debye temperature, longitudinal speed of sound, transverse speed of sound: r²SCAN+D3, from the elastic constants"], "in_general": "The elastic constants, from strained cells in the ground state's own method, give the speeds and the Debye temperature. Cahill's model gives the conductivity of a glass, and Slack's formula a rough one for the crystal, with no scattering calculated and the anharmonicity guessed from Poisson's ratio. In our test on 51 measured crystals, with r²SCAN's elastic constants, Slack's was typically off by a factor of 2.6, either way. The ground state's own program gives the stresses. Our own scripts fit the elastic constants to them, and apply the published formulas."}, "values": {"longitudinal_sound_speed_of_a_polycrystal_in_km/s": 4.8, "shear_sound_speed_of_a_polycrystal_in_km/s": 2.59, "Debye_mean_of_the_sound_speeds_in_km/s": 2.88, "highest_sound_speed_in_any_direction_in_km/s": 4.95, "lowest_sound_speed_in_any_direction_in_km/s": 2.31, "acoustic_impedance_of_a_polycrystal_in_MRayl": 41.6, "Debye_temperature_from_the_elastic_constants_in_K": 307, "least_lattice_thermal_conductivity_at_300_K_by_Cahill's_model_in_W/(m_K)": 0.66, "lattice_thermal_conductivity_at_300_K_by_Slack's_formula_in_W/(m_K)": null}, "structure": {"cell": {"a": 9.563}, "sites": [["Mo", "12e", 0.342, 0, 0], ["Sb", "12d", 0.25, 0, 0.5], ["Sb", "16f", 0.161, 0.161, 0.161]], "relaxed_in": "r²SCAN+D3", "starting_structure": "a calculated one from the Alexandria database"}, "notes_on_the_results": {"notes": ["Sound, from the elastic constants by the DFT code's r²SCAN+D3: in a polycrystal 4.80 km/s lengthwise and 2.59 in shear, from a bulk modulus of 122 GPa, a shear modulus of 58.1 GPa and a density of 8.66 g/cm³. Its acoustic impedance is 41.6 MRayl.", "The three waves' speeds in km/s are 4.61, 2.80 and 2.80 along a. Over all directions they range from 2.31 to 4.95.", "Debye temperature: 307 K, from a mean speed of 2.88 km/s, which is over the single crystal's directions and weights the slowest waves most.", "Cahill's model gives 0.66 W/(m K) at 300 K for the conductivity that its lattice would have as a glass, which is roughly the least that it could have.", "In r²SCAN+D3 it is a metal, whose electrons carry and scatter heat, so Slack's estimate is left out."]}, "run_times": {"this_calculation": ["r²SCAN+D3 relaxation in a fixed cell for the elastic constants, 2 runs (20 atoms, 8×8×8 k-mesh): 8.8 min (7 steps) and 9.6 min (11 steps) on 16 vCPUs (Intel Xeon)."]}}